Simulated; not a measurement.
{"formula": "Pt6CuZn5", "space_group": "Immm", "property": "electric field gradients and quadrupole couplings", "method": {"name": "r²SCAN", "program": "dft", "known_error": "These runs use's own PAW data, which differ from the ground state's."}, "notes": ["The gradients are for atoms at rest. Vzz is the tensor's principal value of largest size. A coupling is the size of eQVzz/h, for the isotope's tabulated quadrupole moment Q (Stone, IAEA, INDC(NDS)-0833, 2021). A site's number counts its element's sites in the structure's order.", "Spin–orbit coupling is left out, which can move the gradients at and beside Pt. In our tests it moved some heavy elements' by next to nothing, and Bi's in Bi₂Se₃ by over half."], "caution": "Some of these results are doubtful; see the notes after them.", "structure": {"cell": {"a": 4.03, "b": 6.901, "c": 12.093}, "sites": [["Pt", "4g", 0, 0.2525, 0], ["Pt", "8l", 0, 0.2489, 0.3333], ["Cu", "2b", 0, 0.5, 0.5], ["Zn", "2c", 0.5, 0.5, 0], ["Zn", "4i", 0, 0, 0.1627], ["Zn", "4j", 0.5, 0, 0.3323]], "relaxed_in": "r²SCAN", "starting_structure": "a calculated one from the Alexandria database"}, "values": {"sites": {"Pt1": {"Vzz_1e21_V_per_m2": 15.7, "asymmetry": 0.39, "Vzz_axis": "along b"}, "Pt2": {"Vzz_1e21_V_per_m2": 18.2, "asymmetry": 0.16, "Vzz_axis": "along b"}, "Cu": {"Vzz_1e21_V_per_m2": -0.97, "asymmetry": 0.43, "isotope": "63Cu", "quadrupole_coupling_size_MHz": 5.16, "highest_NQR_line_MHz": 2.66}, "Zn1": {"Vzz_1e21_V_per_m2": -2.55, "asymmetry": 0.44, "isotope": "67Zn", "quadrupole_coupling_size_MHz": 7.51, "highest_NQR_line_MHz": 2.17}, "Zn2": {"Vzz_1e21_V_per_m2": -1.79, "asymmetry": 0.25, "isotope": "67Zn", "quadrupole_coupling_size_MHz": 5.27, "highest_NQR_line_MHz": 1.56}, "Zn3": {"Vzz_1e21_V_per_m2": -2.22, "asymmetry": 0.02, "isotope": "67Zn", "quadrupole_coupling_size_MHz": 6.54, "highest_NQR_line_MHz": 1.96}}}, "ground_state": {"method": "r²SCAN", "program": "dft", "energy_above_hull_meV_per_atom": 0, "magnetic_order": "none"}, "notes_on_the_results": {"notes": ["By Löwdin's projections in the DFT code, Pt1's d orbitals hold 9.29 electrons, and dxy + dx²−y² − (dxz + dyz)/2 − dz² is −0.07, with z along the axis of Vzz; Pt2's d orbitals hold 9.31 electrons, and dxy + dx²−y² − (dxz + dyz)/2 − dz² is −0.07, with z along the axis of Vzz. These counts move charge from anions to cations, so they compare only between sites with like neighbours, and to about 0.03 electron. A positive imbalance makes Vzz more positive, but uneven p orbitals, which aren't counted, often outweigh it.", "The gradient at Pt1 and Pt2 is what is left of large parts that cancel.", "At Cu, Zn1, Zn2 and Zn3, a coarser mesh of k-points may change the gradient by up to a quarter, or by 0.04 × 10²¹ V/m² where it is small.", "We haven't compared a gradient at Pt1 and Pt2 with measurement, so the known error doesn't cover it."]}, "run_times": {"this_property": ["r²SCAN single point with electric field gradients (12 atoms, 1,152 k-points): 70 s on 4 vCPUs (Intel Xeon).", "r²SCAN single point with electric field gradients on a coarser k-mesh as a check (12 atoms, 480 k-points): 47 s on 4 vCPUs (Intel Xeon).", "r²SCAN single point (12 atoms, 480 k-points): 60 s on 4 vCPUs (AMD EPYC).", "Together these used 12 vCPU-minutes."]}}